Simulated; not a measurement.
{"formula": "CuMoO4", "space_group": "P-1", "property": "electric field gradients and quadrupole couplings", "method": {"name": "r²SCAN", "program": "dft", "known_error": "In our tests on 74 crystals, none a known magnet or with a U, 83 quadrupole couplings lay typically 10% from the measured ones, but small ones can be far off, and in four salts with nearly degenerate d orbitals Fe's Mössbauer splittings were mostly 1.6 to 3 times too large."}, "notes": ["The gradients are for atoms at rest. Vzz is the tensor's principal value of largest size. A coupling is the size of eQVzz/h, for the isotope's tabulated quadrupole moment Q (Stone, IAEA, INDC(NDS)-0833, 2021). A site's number counts its element's sites in the structure's order.", "The gradients are those of the magnetic state, whose order, uneven filling of the orbitals or slight distortion can give a site a gradient or an asymmetry that the structure's symmetry forbids. Where it makes a site's atoms differ, the largest is given. An NQR line leaves out the hyperfine field of that order, which would split it.", "The remaining notes are on the crystal's structure and ground state.", "A non-collinear magnetic order, of which none was calculated, may be lower.", "r²SCAN can choose the wrong magnetic order, or give one to a crystal that really has none."], "caution": "Some of these results are doubtful; see the notes after them.", "structure": {"cell": {"a": 4.743, "b": 4.86, "c": 5.881, "alpha": 88.53, "beta": 80.57, "gamma": 86.95}, "sites": [["Cu", "2i", 0.011, 0.2476, 0.3465], ["Mo", "2i", 0.464, 0.2565, 0.8247], ["O", "2i", 0.2337, 0.9027, 0.3795], ["O", "2i", 0.2482, 0.4317, 0.6466], ["O", "2i", 0.2807, 0.9543, 0.9085], ["O", "2i", 0.2885, 0.4261, 0.1225]], "relaxed_in": "r²SCAN", "starting_structure": "a measured one from the Crystallography Open Database"}, "values": {"sites": {"Cu": {"Vzz_1e21_V_per_m2": -14.3, "asymmetry": 0.05, "Vzz_axis": "at 84° to its shortest bond (to O)", "isotope": "63Cu", "quadrupole_coupling_size_MHz": 76.2, "highest_NQR_line_MHz": 38.1}, "Mo": {"Vzz_1e21_V_per_m2": 11.3, "asymmetry": 0.3, "isotope": "95Mo", "quadrupole_coupling_size_MHz": 6.01, "highest_NQR_line_MHz": 1.77}, "O1": {"Vzz_1e21_V_per_m2": -5.64, "asymmetry": 0.28, "isotope": "17O", "quadrupole_coupling_size_MHz": 3.49, "highest_NQR_line_MHz": 1.03}, "O2": {"Vzz_1e21_V_per_m2": 3.54, "asymmetry": 0.95, "isotope": "17O", "quadrupole_coupling_size_MHz": 2.19, "highest_NQR_line_MHz": 0.585}, "O3": {"Vzz_1e21_V_per_m2": 2.75, "asymmetry": 0.87, "isotope": "17O", "quadrupole_coupling_size_MHz": 1.7, "highest_NQR_line_MHz": 0.46}, "O4": {"Vzz_1e21_V_per_m2": -6.38, "asymmetry": 0.67, "isotope": "17O", "quadrupole_coupling_size_MHz": 3.95, "highest_NQR_line_MHz": 1.1}}}, "ground_state": {"method": "r²SCAN", "program": "dft", "energy_above_hull_meV_per_atom": 0, "magnetic_order": "antiferromagnetic"}, "notes_on_the_results": {"notes": ["By Löwdin's projections, Cu's d orbitals hold 9.24 electrons, and dxy + dx²−y² − (dxz + dyz)/2 − dz² is −0.61, with z along the axis of Vzz. These counts move charge from anions to cations, so they compare only between sites with like neighbours, and to about 0.03 electron. A positive imbalance makes Vzz more positive, but uneven p orbitals, which aren't counted, often outweigh it.", "Where the asymmetry is near 1, Vzz's sign and axis say little.", "The remaining notes are on the crystal's structure and ground state.", "Without a U, the gap in r²SCAN of a compound with moments on an open d shell can be several times too narrow."]}, "run_times": {"this_property": ["r²SCAN single point with electric field gradients (24 atoms, 160 k-points, spin-polarised): 48 s on 16 vCPUs (AMD EPYC).", "r²SCAN single point (24 atoms, 160 k-points, spin-polarised): 38 s on 16 vCPUs (AMD EPYC).", "Together these used 23 vCPU-minutes."]}}